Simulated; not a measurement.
{"formula": "CaFeSi2", "space_group": "P2_1/m", "property": "magnetic ground state among collinear orders", "method": {"name": "r²SCAN", "program": "dft", "known_error": "On metals of V to Ni other than oxides and halides in our tests, it told rightly whether a magnet has a net moment or is an antiferromagnet in 82 of 96, made strong magnets' net moments 14% too large on average, and gave moments to 13 of 22 that have no magnetic order. Its competing phases and elements may have used any of our builds. Put on one zero, their energies agreed within 0.13 meV per atom in nine of ten, but about one magnetic run in fifty ended in another state."}, "notes": ["The moments are spins alone, and a site's is that within a sphere whose radius is about 0.4 of its atom's shortest bond.", "A label such as Si2 counts that element's sites, in the structure's order.", "r²SCAN puts the magnetic metals Cr, Fe and Co too low in energy beside many of their compounds, so one that has been made can seem unstable, most of all where that element is among its competing phases.", "Plain r²SCAN's moments in the antiferromagnetic metals that we tested were about right where the measured ones are large, but 1 to 2 μB too high where those are about 2 μB or less. Plain r²SCAN also gives moments, small or large, to many metals that have no magnetic order."], "caution": "Some of these results are doubtful; see the notes after them.", "structure": {"cell": {"a": 4.464, "b": 3.803, "c": 8.22, "beta": 100.35}, "sites": [["Ca", "2e", 0.0717, 0.25, 0.1959], ["Fe", "2e", 0.3856, 0.25, 0.6135], ["Si", "2e", 0.4692, 0.25, 0.9096], ["Si", "2e", 0.8446, 0.25, 0.5243]], "relaxed_in": "r²SCAN", "starting_structure": "a calculated one from the Alexandria database"}, "values": {"magnetic_order": "antiferromagnetic", "kind_of_order_is_decided_in_this_method": true, "net_moment_μB_per_formula_unit": 0.0, "site_moments_μB": {"Fe": [1.91, -1.91], "Si2": [0.05, -0.05]}, "list_of_orders": [{"order": "the ground state's order (spins opposed in none of the Fe–Fe pairs at 2.97 Å, all at 4.08 Å and all at 6.53 Å)", "energy_meV_per_magnetic_atom": -97}, {"order": "spins opposed in none of the Fe–Fe pairs at 2.97 Å, all at 4.08 Å and none at 6.53 Å", "energy_meV_per_magnetic_atom": -80}, {"order": "spins opposed in all of the Fe–Fe pairs at 2.97 Å, all at 4.08 Å and all at 6.53 Å", "energy_meV_per_magnetic_atom": -55}, {"order": "spins opposed in all of the Fe–Fe pairs at 2.97 Å, none at 4.08 Å and all at 6.53 Å", "energy_meV_per_magnetic_atom": -30}, {"order": "parallel spins", "energy_meV_per_magnetic_atom": 0}]}, "ground_state": {"method": "r²SCAN", "program": "dft", "energy_above_hull_meV_per_atom": 41}, "notes_on_the_results": {"notes": ["By their coarse meshes of k-points, the list's energies can be several meV off.", "Spins are parallel out to 3.80 Å, and opposed in all of the Fe–Fe pairs at 4.08 Å and in all at 4.46 Å. The spins form alternating (101) layers, 3.6 Å apart.", "This is the lowest state found from 24 collinear starts. The list's distances and energies, per Fe, are from rougher runs with fewer k-points, on one structure close to the final one. With the two compared states relaxed and with the full k-points, this state lies 85 meV per Fe below parallel spins. The list leaves out further states, from −7.3 up."]}}